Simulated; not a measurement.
{"formula": "MgAg5", "space_group": "Cmmm", "property": "orbital make-up of the electronic states", "method": {"name": "r²SCAN, with Löwdin's projections of the states", "program": "our DFT code", "known_error": "In our tests on 61 crystals, our DFT code and VASP agreed within 0.05 eV on a centre and 1 point on a share nine times in ten, but another choice of orbitals often changes a share by 10 to 60% of itself, and typically moves a centre by 0.1 eV, or by 0.3 for an early metal's d and 0.7 for a metal's p."}, "notes": ["Our DFT code projects the states on free atoms' orbitals, made orthogonal by Löwdin's method, and our own script averages over energy, so counts and shares are approximate.", "A shell's centre is the mean energy of the middle 80% of its filled states, over all its element's atoms, and its marks are the means around their 10% and 90% points. Its count includes its share of the bonds, so a formally empty shell has one too.", "Energies are from the Fermi level, and states are counted down to −12 eV. A shell may have gaps between its marks, so its centre is a mean and needn't be a level. Weight in a distant band can pull a mark far out, and the centre too.", "Densities of states are of both spins, and are converged to about 5%, except beside narrow peaks and in dips. Those at the Fermi level are averaged over about 0.1 eV, so beside a steep edge they take in its tail."], "caution": "Some of these results are doubtful; see the notes after them.", "structure": {"cell": {"a": 4.074, "b": 12.388, "c": 4.133}, "sites": [["Mg", "2a", 0, 0, 0], ["Ag", "2c", 0.5, 0, 0.5], ["Ag", "4i", 0, 0.3341, 0], ["Ag", "4j", 0, 0.1668, 0.5]], "relaxed_in": "r²SCAN", "starting_structure": "a calculated one from the Alexandria database"}, "values": {"filled_shells": {"Ag 4d": {"electrons_per_atom": 9.9, "centre_eV": -4.97, "lower_mark_eV": -6.2, "upper_mark_eV": -3.7}}, "states_at_the_fermi_level_per_eV_per_atom": 0.27, "mean_states_per_eV_per_atom_in_ranges_from_the_fermi_level": {"−1.5 to 0 eV": 0.26, "−0.3 to 0 eV": 0.27, "0 to 0.3 eV": 0.28, "0 to 1.5 eV": 0.26}, "shares_at_the_fermi_level_percent": {"Ag 4d": 11, "the rest": 89}, "states_at_the_fermi_level_per_eV_per_atom_of_its_element": {"Ag 4d": 0.036}}, "ground_state": {"method": "r²SCAN", "program": "our DFT code", "energy_above_hull_meV_per_atom": 1, "magnetic_order": "none"}, "notes_on_the_results": {"notes": ["Within 1.5 eV of the Fermi level the density of states, per eV and atom and averaged over about 0.1 eV, is highest (0.29) at −0.50 eV. Within 1.5 eV of the Fermi level it is lowest (0.21) at −1.15 eV.", "The rest of the states lies in shells that aren't named, such as most elements' outer s, or in no orbital, as between the atoms. At the Fermi level it is so large that the named shells are a poor description. Most metals' empty p shells aren't projected on, so their neighbours' counts and shares take in part of that weight."]}, "run_times": {"this_property": ["Our DFT code, r²SCAN single point with density of states (6 atoms, 9×9×9 k-mesh, 4,624-point k-mesh for the density of states): 19 s on 16 vCPUs (AMD EPYC)."]}}